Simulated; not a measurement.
{"step": "MoCl4* → MoCl3* + Cl*", "covered_by": "H*, 12 in the cell, or 10.8 a nm²", "face": "Mo(321)", "about": "Part of a network of reactions for the thermal atomic layer deposition of Mo on itself. The slab was cut from the crystal at rev-vdW-DF2's lattice (a = 3.149 Å), and is 8.2 Å thick, with its lowest 45% of atoms held. It has narrow (110) terraces, between close-packed steps. In rev-vdW-DF2's tests of this slab with Cl, CO and an adatom, a finer k-mesh than the energies' moved an energy of adsorption by up to 0.02 eV (0.9%), a wider cell (where the site was the same) by 0.010 eV (0.5%), and more held layers by 0.007 eV (0.4%), where the percentages are of those energies' mean size.", "method": "Plane-wave PAW DFT in our DFT code. rev-vdW-DF2 made the structures and vibrations, from starts that learned potentials proposed, and r²SCAN+rVV10, optB88-vdW and RPBE are single points on those structures. optB88-vdW is close kin to rev-vdW-DF2, so their agreement shows little. RPBE has no dispersion, so it binds large fragments too weakly, to the slab and to each other. A star marks what is adsorbed. Energies are electronic, with no zero-point energy unless they say so. PET-MAD ran with D3 dispersion. The slab is Mo66, with its lowest 30 atoms held, in a cell of 1.11 nm² by 25 Å, with a dipole correction. Its k-mesh is 2×2 shifted for structures and 3×3 for energies, which are extrapolated from a Gaussian smearing of 0.2 eV. Each energy had a search for lower electronic states. rev-vdW-DF2's also tested for a magnet, and the other methods have spin only where it found one. In a bond or a structure the slab's atoms are marked (s) and the layer's (l), and z is from the slab's highest atom under the layer alone. Atoms count as bonded within 1.22 times the sum of their covalent radii plus 0.1 Å, and hollows of different stacking aren't told apart. Wavenumbers are with the slab held still, so by the reduced mass the stretch of a bond to one of its atoms is too low, by up to about half where that atom is much the lighter. The layer is held still too, so the stretch of a heavy atom's bond to one of its light atoms can be several times too low. The layer's copies are spectators, and whatever the equation names is added to them. Every structure has that same count, which stay whole on the slab but are arranged anew, and its energy is taken against the layer alone, as its own search arranged it, which needn't be the lowest way. What is added can squeeze the spectators into the rest of a small cell, which can cost more than on a wide face at this coverage. Only a metal atom that is added, bare or in a complex, may bond to spectators, and not if one of its ligands is their like. Any other bond to one counts as another species, and so as another step. Whether such a layer would form, or last at a process's temperature, isn't tested here. Each reactant and product is at its lowest found, in a cell of its own with the whole layer. But MoCl4* was sought by landing the free molecule, so a lower form may lie behind a barrier. A path may pass through such a form, and the values still count from the given one.", "the_layer_alone_in_rev-vdW-DF2": {"copies_by_their_bonds": {"H to 3 Mo": 6, "H to 2 Mo": 6}}, "search": "The learned potential PET-MAD began 18 scans and 40 guesses with the bonds half made, tried tops in 80 further arrangements of the spectators, and refined the lowest. DFT tried 3 of its lowest paths, and a lower one may exist. Moves between sites, of the spectators too, are taken to be faster than the step.", "known_errors": ["Against 15 barriers of small molecules on Ru, Rh, Ir and NiAl, derived from measurements (three are those of functionals that match molecular beams, one of them RPBE), the mean absolute error was 0.41 eV (46% of the mean size) in rev-vdW-DF2, 0.50 (55%) in r²SCAN+rVV10, 0.35 (39%) in optB88-vdW and 0.16 (18%) in RPBE. On average rev-vdW-DF2 put the 7 from the gas 0.56 eV (77%) too low, the 5 splittings on the surface 0.29 eV (31%) too low and the 3 recombinations 0.28 eV (22%) too high. In rev-vdW-DF2, 29 differences between them of over 0.2 eV (0.87 on average) were 58% off, and 86% had the right sign. So rev-vdW-DF2 missed our pass mark (0.2 eV and 25%, with differences under 50% off and 85% right in sign). RPBE met it. Trends between faces are barely tested. No measured case had a halogen, a precursor or a large ligand, or was on Mo or a silicide.", "In all 26 whole reactions that were checked against tabulated enthalpies (of metal halides, carbonyls and RuO₄), all four methods put the way from the gaseous precursor to the film too far uphill, by a mean 1.6 to 1.9 eV a molecule (47% to 57% of the mean size). Their spread doesn't show this error, and how it's shared among the steps is unknown.", "That check is of clean faces. Among spectators only two values were checked, water's binding among O on Ru and CO's barrier to burning among O on Rh (with 0.44 of a layer, against the measured 0.5), and the mean absolute error was 0.18 eV (20% of the mean size) in rev-vdW-DF2, 0.33 (37%) in r²SCAN+rVV10, 0.18 (21%) in optB88-vdW and 0.27 (30%) in RPBE. These are too few for a pass.", "A lower arrangement may exist. A fragment that is no step's reactant has seldom had such a start.", "Of 161 random states and tops on covered faces, a search twice as long from another seed found one lower by over 0.1 eV for 29 (18%), by 1.12 eV at most, and only a higher one for 25. It found one for 1 of the 2 that had none.", "In 14 random cases with no spin in the narrower cells, VASP's r²SCAN+rVV10 gave the saddles' heights over their two ends within 0.008 eV of this program's on average (1.0% of their mean size), and 0.04 eV at worst."], "outcome": "On the lowest proposed path DFT found no saddle, and its start relaxed straight to the products. The top is no stationary point: DFT relaxed it with its reacting coordinates held where PET-MAD's path was highest, and with springs on any other bond within the adsorbate that was about to part.", "entrance": "PET-MAD pressed the molecule through the layer onto the slab and lifted it off in several ways, and DFT relaxed only the highest point of the lowest one or two, with the height of its centre held and springs that keep its bonds from stretching far, which can raise it. A point whose layer then moved by over 0.8 Å is passed over, so the easiest way in may be lower. It lay 3.3 Å from the slab, and at -0.44 eV against the free molecule in rev-vdW-DF2. So no clear barrier over the gas was seen, but the potential may hide one further in. The layer moved by up to 0.5 Å in that relaxation, so a point further in may lie higher.", "in_rev-vdW-DF2": {"apart": {"MoCl4*": "Mo to 5 Mo; Cl to 2 Mo (×3); Cl to 1 Mo"}, "along_the_path": {"top": {"eV_against_the_top_on_the_structures_mesh": 0.0, "parting_Mo1–Cl3_Å": 3.1, "bonded": "Mo to 6 Mo; Cl to 3 Mo; Cl to 2 Mo (×2); Cl to 1 Mo"}, "after": {"eV_against_the_top_on_the_structures_mesh": -0.53, "parting_Mo1–Cl3_Å": 4.01, "bonded": "Mo to 6 Mo; Cl to 1 Mo; Cl to 2 Mo (×3)"}}, "at_the_top": {"bonds_to_the_slab_Å": {"Mo1–Mo(s)": [2.43, 2.61, 2.62, 2.99, 3.25, 3.42], "Cl2–Mo(s)": [2.51, 2.75, 2.99], "Cl3–Mo(s)": [2.46, 2.5], "Cl4–Mo(s)": [2.53], "Cl5–Mo(s)": [2.44, 2.56]}, "own_bonds_Å": {"Mo1–Cl2": 2.59, "Mo1–Cl4": 2.45, "Mo1–Cl5": 2.72}, "bader_charge_e": -1.56, "bader_charges_e": {"Mo1": 0.63, "Cl2": -0.56, "Cl3": -0.54, "Cl4": -0.55, "Cl5": -0.54}, "work_function_eV": {"the_layer_alone": 5.1, "with_it": 5.1}, "wavenumbers_cm-1": "40i 65 84 99 115 125 156 166 185 192 224 238 252 267 282", "to_the_nearest_spectators_Å": ["Cl4–H(l) 2.69", "Cl5–H(l) 2.73", "Cl3–H(l) 2.83"], "structure_Å": "Mo1 0.00 0.00 0.70; Cl2 -0.14 2.49 1.39; Cl3 -2.81 0.30 1.98; Cl4 2.17 -0.19 1.81; Cl5 -0.89 -2.14 2.13; Mo(s) -0.23 -0.57 -1.65; Mo(s) -2.20 1.28 -1.59; Mo(s) 0.80 1.94 -0.88; Mo(s) 2.67 0.04 -0.66; Mo(s) -0.19 -3.18 0.04; Mo(s) -2.21 -1.27 0.12; Mo(s) -1.18 3.77 -0.81; Mo(s) 1.75 4.32 -0.02; Mo(s) -4.33 0.56 0.06; H(l) 4.59 -0.81 0.82; H(l) 1.06 -3.85 1.28; H(l) -5.22 1.61 1.31"}}, "notes": ["Where a top lies below the reactants or the products, the barrier is only the rise to the higher of those."], "doubts": ["Some of these results are doubtful; see the notes after them."], "notes_on_the_results": {"doubts": ["In rev-vdW-DF2 1 of 5 starts of MoCl4* didn't stay as they were. The lowest of those became MoCl3* + Cl*, 0.61 eV below the given state, which may be short-lived.", "On PET-MAD 20 of 56 starts of MoCl4* broke up, so it may split where it reaches the slab, as most of those starts put it in a ready hole in the layer. Its state is only the lowest that stayed whole.", "In rev-vdW-DF2 1 of 5 starts of MoCl4* on the clean face didn't stay as they were. The lowest of those became MoCl2* + 2 Cl*, 1.58 eV below the given state, which may be short-lived.", "On PET-MAD 82 of 112 starts of MoCl4* on the clean face broke up, so it may split as it lands. Its state is only the lowest that stayed whole."]}, "run_times": ["a search for a fragment's layers with the learned potential PET-MAD (92 atoms): 1,230 s on 16 vCPUs (AMD EPYC).", "anneals by molecular dynamics, and relaxations with a learned potential, and not DFT (78 atoms): 112 s on one shared H100.", "relaxations with a learned potential, and not DFT (78 atoms): 1 s on one shared H100.", "rev-vdW-DF2 relaxation of a slab in our DFT code, 4 runs (78 atoms): 66 to 80 s each on 16 vCPUs (AMD EPYC).", "rev-vdW-DF2 single point on a slab in our DFT code, with a search for lower electronic states, 4 runs (78 to 83 atoms): 27 to 554 s each on 16 vCPUs (AMD EPYC).", "a search for a fragment's poses with the learned potential PET-MAD (71 atoms): 884 s on 16 vCPUs (AMD EPYC).", "a search for a step's saddles with the learned potential PET-MAD, 2 runs (71 to 83 atoms): 1,117 to 1,171 s each on 16 vCPUs (AMD EPYC, Intel Xeon).", "a search for a fragment's poses among spectators with the learned potential PET-MAD (83 atoms): 701 s on 16 vCPUs (AMD EPYC).", "rev-vdW-DF2 search for a saddle and its ends in our DFT code, with the learned potential PET-MAD choosing the steps (83 atoms): 2,250 s on 16 vCPUs (AMD EPYC).", "r²SCAN+rVV10 single point on a slab in our DFT code, with a search for lower electronic states, 2 runs (78 to 83 atoms): 158 to 227 s each on 16 vCPUs (AMD EPYC, Intel Xeon).", "optB88-vdW single point on a slab in our DFT code, with a search for lower electronic states, 2 runs (78 to 83 atoms): 53 to 114 s each on 16 vCPUs (AMD EPYC, Intel Xeon).", "RPBE single point on a slab in our DFT code, with a search for lower electronic states, 2 runs (78 to 83 atoms): 53 to 73 s each on 16 vCPUs (AMD EPYC, Intel Xeon).", "rev-vdW-DF2 force constants of an adsorbate by finite differences in our DFT code (83 atoms): 518 s on 16 vCPUs (Intel Xeon)."]}